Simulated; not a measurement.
{"formula": "PbO", "space_group": "Pbcm", "property": "point defect", "of": {"defect": "Bi on Pb's site"}, "method": {"name": "HSE06 supercell at one k-point, with the atoms held where r²SCAN+rVV10 left them after a search in PBEsol, and corrected for its size", "program": "VASP 6.6.1, with our DFT code for the band gap and the permittivities, and pydefect 0.10.1 for the correction", "known_error": "Twenty donors' levels were 0.13 eV from measured ones on average, but the eight deeper than 0.1 eV were 0.3 off and the worst 1.2."}, "notes": ["Charges from +1 to −3 were calculated, in a supercell of 64 atoms whose images lie 11.1 Å apart. There, at one mean-value k-point, away from Γ, VASP relaxed 18 defect structures with PBEsol, and then, with r²SCAN+rVV10, the best at each charge that the defect held. A relaxation stops, often at its first step in the second functional, once it is predicted to gain under 4 meV more in the first or 8 meV in the second, and that gain is counted. One that runs out of steps may have up to 50 meV left. The size correction (after Kumagai and Oba) uses a static permittivity of 9 to over 200 by axis.", "Spin–orbit coupling is left out, and could move a level in the 6p shell of Bi by half an eV or more, though hardly one in its 6s shell.", "Only the nearest neighbours are listed, so longer bonds may be left out.", "A shallow level's depth isn't the hybrid's own, since the model takes its mass and permittivity from the study in r²SCAN. In such a compound of Pb, HSE06's gap may be too wide as well as too narrow, and the levels' depths err with it.", "The remaining notes are on the crystal's structure and ground state.", "The gap in r²SCAN+rVV10 is typically 20 to 30% too narrow, by our tests.", "With spin–orbit coupling a gap in r²SCAN+rVV10 is usually too narrow, so it needn't be nearer the real one than the gap without."], "values": {"host_band_gap_eV": 2.96, "stable_charges": [1, 0], "further_charges_may_be_stable": true, "transition_levels": [{"charges": "+1/0", "above_valence_band_eV": 2.96, "below_conduction_band_eV": 0.0, "kind": "shallow donor"}]}, "structure": {"cell": {"a": 5.93, "b": 5.509, "c": 4.706}, "sites": [["Pb", "4d", 0.2298, 0.0109, 0.25], ["O", "4d", 0.1329, 0.407, 0.25]], "relaxed_in": "r²SCAN+rVV10", "starting_structure": "a measured one from the Crystallography Open Database"}, "ground_state": {"method": "r²SCAN+rVV10", "program": "our DFT code", "energy_above_hull_meV_per_atom": 0, "magnetic_order": "none"}, "notes_on_the_results": {"notes": ["VASP then ran HSE06 on six of the defect's structures and on the perfect cell, with the atoms held. Those are the states that were stable in r²SCAN or might become so, and the hybrid hasn't tested any other charge. The valence-band top is the perfect cell's highest level, moved by r²SCAN's step from its k-point to the true top, and the gap of 3.0 eV is HSE06's by our DFT code. These values leave out spin–orbit coupling, which narrows the ground state's gap by 0.12 eV.", "As the Fermi level rises through the gap, the defect's charge goes from +1 to 0. (+1/0) is shallow: no deeper state of its electron was found, and a hydrogen-like model with a calculated band mass of 0.35 free-electron masses binds it by under 0.01 eV. No negative state was found to be stable in the gap (but no starting structure put a second electron into the first one's distortion).", "Counting from the valence-band top, the study from r²SCAN+rVV10's energies, in the same gap, has (+1/0) at 2.95 eV. That study's energy at a charge of 0 isn't plain r²SCAN's, whose self-interaction tends to spread a carrier. The trapped electron's energy is taken from its orbital, as calculated in the same structure without that carrier. Not all of that study's levels are settled.", "At a charge of +1, it has 4 O at 2.11 to 2.33 Å, where Pb had 4 O at 2.23 to 2.46 Å."]}, "run_times": {"this_property": ["Our DFT code, r²SCAN single point, 2 runs (8 atoms): 4 s (240 k-points) and 5 s (72 k-points) on 4 vCPUs (AMD EPYC 9R45).", "Our DFT code, r²SCAN single point with band energies, 5 runs (8 atoms): from 4 s (72 k-points, bands at 15 k-points) to 12 s (72 k-points, bands at 49 k-points) on 4 vCPUs, summing to 36 s.", "Our DFT code, HSE06 single point with band energies (8 atoms, 64 k-points, bands at 5 k-points): 53 s on 16 vCPUs (AMD EPYC).", "Our DFT code, r²SCAN DFPT Γ-point phonons, permittivity and Born charges with their ground state (8 atoms, 96 k-points, further k-points of its own for the field's response): 20 s on 16 vCPUs (AMD EPYC).", "Our DFT code, r²SCAN DFPT Γ-point phonons with their ground state (8 atoms, 384 k-points): 33 s on 16 vCPUs (AMD EPYC).", "pydefect, finite-size charge corrections, 29 runs: 2 to 5 s each on 4 vCPUs (AMD EPYC), summing to 93 s.", "Its runs, timed or not, include those on the perfect crystal, and the semilocal search for the defect's structures."]}}